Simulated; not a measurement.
{"formula": "NaIO4", "space_group": "I4_1/a", "property": "the electronic and static permittivities, Born charges and optical vibrations at Γ", "method": {"name": "the dielectric response, starting from the crystal as relaxed in revPBE+D3", "program": "our DFT code", "run_in": "revPBE+D3", "as_run": ["Our DFT code calculated the response to a field and the vibrations at Γ by perturbation theory in revPBE+D3, for the relaxed crystal."], "by_quantity": ["birefringence: revPBE+D3, of the electrons alone, at long wavelengths; in size", "refractive index: revPBE+D3, of the electrons alone, at long wavelengths"], "in_general": "Perturbation theory gives the electronic permittivity and, except in most magnets, the Born charges. Where it can't take the ground state's functional, another stands in. Harmonic vibrations give the ions' part. Against measurements, r²SCAN's electronic permittivity was typically 5% off (HSE06's 2%), at worst 31% high or 66% low, and the top frequency 3%. Across 120 crystals, r²SCAN's static permittivity was typically 4% off below 20, and 21% above. Our DFT code gives the electrons' response and force constants. A repeat uses VASP. Our own scripts take slopes where runs give only forces or Berry phases, impose symmetry and sum rules, find the modes, and apply Gonze and Lee's formulas."}, "notes": ["Our DFT code calculated the response to a field and the vibrations at Γ by perturbation theory in revPBE+D3, for the relaxed crystal."], "structure": {"origin_choice": 2, "cell": {"a": 5.367, "c": 12.055}, "sites": [["Na", "4a", 0, 0.25, 0.125], ["I", "4b", 0, 0.25, 0.625], ["O", "16f", 0.1503, 0.0115, 0.7059]], "relaxed_in": "revPBE+D3", "starting_structure": "a measured one from the Crystallography Open Database"}, "values": {"electronic_permittivity": 3.14, "static_permittivity": 8.4, "refractive_index": 1.773, "birefringence": 0.056, "lowest_optical_vibration_at_Γ_in_cm⁻¹": 90, "highest_vibration_at_Γ_without_the_longitudinal_shift_in_cm⁻¹": 809, "highest_vibration_at_Γ_with_the_longitudinal_shift_in_cm⁻¹": 831}, "notes_on_the_results": {"notes": ["Electronic permittivity ε∞, with the ions held: 3.08 in the plane of a and b and 3.28 along c, with a mean of 3.14. Well below the gap and above the vibrations, the mean gives a refractive index of 1.773, and the birefringence is 0.056, with the higher index for a field along c.", "Born charges in e, as means over directions: Na +1.32, I +3.64 (principal values +3.29, +3.29 and +4.34), O −1.24 (principal values −1.73, −1.05 and −0.94).", "Static permittivity, with the ions free and the cell held: 8.32 in the plane of a and b and 8.43 along c, with a mean of 8.36. Of the 5.22 that the ions add to the mean, 2.03 comes from the vibration at 115 cm⁻¹ (kinetic energy 81% O and 19% Na), 0.98 from that at 217 cm⁻¹ (85% O and 14% I) and 0.79 from that at 159 cm⁻¹ (70% Na and 22% O). The polar vibrations' mean frequency, weighted by what each adds and taken over inverse squares, is 145 cm⁻¹.", "Optical vibrations at Γ, without the longitudinal shift, run from 90 to 809 cm⁻¹, and number 33. The lowest one's kinetic energy is 71% I, 18% O and 11% Na, and the highest one's 84% O and 16% I. With the field that a long polar wave brings, the highest frequency in any direction is 831 cm⁻¹."]}, "run_times": {"this_calculation": ["Our DFT code, revPBE+D3 DFPT Γ-point phonons, permittivity and Born charges with their ground state (12 atoms, 75 k-points, 144-point k-mesh for the field's response in a reduced basis): 91 s on 16 vCPUs (Intel Xeon)."]}}